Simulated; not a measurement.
{"formula": "Mg2MnGa3", "space_group": "Cmcm", "property": "plasma frequency and Fermi velocity", "method": {"name": "r²SCAN", "program": "The DFT code and BoltzTraP2 26.3.1", "known_error": "In our tests on 28 metals, its plasma frequencies missed the measured ones by 13% in the median and were mostly too high, most of all in the magnets Fe and FeSn, at 1.7 and 2.6 times the measured."}, "notes": ["BoltzTraP2 interpolated the bands from 1172 irreducible k-points. The sums over the Fermi surface are at 300 K, without spin–orbit coupling. The plasma frequency is Drude's, unscreened. All electrons are taken to have one mean free path λ, which isn't calculated. Correlations that make electrons heavier are left out.", "These are the figures of the magnetic order that is given, and can change much with that order.", "The remaining notes are on the crystal's structure and ground state.", "r²SCAN can give a metal moments that are too large, or that the real one lacks, and can choose the wrong order."], "values": {"plasma_frequency_eV": 3.71, "rms_fermi_velocity_1e5_m_per_s": 5.21, "resistivity_times_mean_free_path_1e-16_ohm_m2": 20.3, "lowest_plasma_frequency_eV": 2.63, "highest_plasma_frequency_eV": 4.44, "resistivity_times_mean_free_path_along_best_axis_1e-16_ohm_m2": 14.9, "resistivity_times_mean_free_path_along_worst_axis_1e-16_ohm_m2": 34.9}, "structure": {"cell": {"a": 5.459, "b": 8.745, "c": 8.52}, "sites": [["Mg", "8f", 0, 0.3271, 0.0654], ["Mn", "4c", 0, 0.8411, 0.25], ["Ga", "4a", 0, 0, 0], ["Ga", "8g", 0.2344, 0.5895, 0.25]], "relaxed_in": "r²SCAN", "starting_structure": "a calculated one from the Materials Project"}, "ground_state": {"method": "r²SCAN", "program": "dft", "energy_above_hull_meV_per_atom": 0, "magnetic_order": "antiferromagnetic"}, "notes_on_the_results": {"notes": ["The plasma frequency is 4.44 eV along a, 3.84 along b and 2.63 along c, with a root mean square of 3.71. On their own k-mesh, these sums have 0.33 states per eV and atom at the Fermi level.", "The resistivity times λ is 14.9 × 10⁻¹⁶ Ω m² along a, 19.3 along b and 34.9 along c, with a harmonic mean of 20.3."]}, "run_times": {"this_property": ["r²SCAN single point with band energies, 8 runs (12 atoms, 500 k-points, spin-polarised): from 38 s (bands at 78 k-points) to 86 s (bands at 586 k-points) on 16 vCPUs (AMD EPYC), summing to 9.1 min.", "BoltzTraP2, band interpolation and Boltzmann transport, 4 runs (12 atoms, 14 bands): from 8 s (78 irreducible k-points) to 19 s (1,172 irreducible k-points) on 4 vCPUs (AMD EPYC), summing to 47 s.", "Together these used 2.5 vCPU-hours."]}}